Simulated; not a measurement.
{"formula": "La3AgSn2", "space_group": "Pnma", "property": "Bader charges", "method": {"name": "r²SCAN, with Bader's analysis of the density", "program": "our DFT code", "known_error": "In our tests on over 100 crystals, our DFT code's and VASP's mean charges of an element differed by 0.01 e in the median, and by about 0.3 e at most, in perchlorates, where our DFT code's match a calculation with all the electrons."}, "notes": ["Sites are numbered by element in the order of the structure's list, and are given only where an element's atoms differ by 0.05 e or more.", "A Bader charge is not an oxidation state: in a salt it's usually smaller, and in an alloy it also counts how the atoms share the space.", "Our own script averages the atoms' charges, and gives any maximum of the density on a bond between two like atoms of a non-metal or metalloid to those atoms.", "Electrons between the atoms, as in an electride, count as an atom's unless the density has a maximum there.", "The values leave out spin–orbit coupling.", "The remaining notes are on the crystal's structure and ground state.", "r²SCAN can give a metal moments that are too large, or that the real one lacks, and can choose the wrong order."], "structure": {"cell": {"a": 12.904, "b": 4.713, "c": 12.439}, "sites": [["La", "4c", 0.0487, 0.25, 0.1252], ["La", "4c", 0.2128, 0.25, 0.806], ["La", "4c", 0.371, 0.25, 0.066], ["Ag", "4c", 0.1273, 0.25, 0.3757], ["Sn", "4c", 0.3104, 0.25, 0.5057], ["Sn", "4c", 0.4833, 0.25, 0.8183]], "relaxed_in": "r²SCAN", "starting_structure": "a calculated one from the Alexandria database"}, "values": {"mean_charges_e": {"La": 1.3, "Ag": -0.83, "Sn": -1.53}, "charges_of_unlike_sites_e": {"La1": 1.34, "La2": 1.27, "La3": 1.29, "Sn1": -1.69, "Sn2": -1.37}, "mean_basin_volumes_Å3": {"La": 27.7, "Ag": 26.0, "Sn": 40.0}}, "ground_state": {"method": "r²SCAN", "program": "our DFT code", "energy_above_hull_meV_per_atom": 25, "magnetic_order": "ferromagnetic"}, "run_times": {"this_property": ["Our DFT code, r²SCAN single point with Bader charges (24 atoms, 126 k-points, spin-polarised): 3.1 min on 16 vCPUs (Intel Xeon)."]}}